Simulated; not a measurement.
{"formula": "La3Ni2O7", "space_group": "Cmcm", "property": "vacancy", "of": {"defect": "Ni vacancy", "charge": 0}, "method": {"name": "r²SCAN+U (U = 2.4 eV on Ni) supercell, relaxed in a fixed cell", "program": "dft"}, "notes": ["It is in a ferromagnetic supercell of 96 atoms that repeats every 11.1 Å.", "No start put an electron or a hole on a chosen atom, so a lower state in which one is trapped may have been missed.", "With a U, the energy of elemental Ni has a shift that is fitted to measured formation enthalpies.", "In the compound the chemical potential of Ni is at most its element's, and wherever it is lower, the vacancy costs less by as much.", "The remaining notes are on the crystal's structure and ground state.", "r²SCAN+U can choose the wrong magnetic order, or give one to a crystal that really has none."], "caution": "The crystal's structure or ground state is in some doubt; see the notes after the results.", "structure": {"cell": {"a": 20.244, "b": 5.532, "c": 5.431}, "sites": [["La", "4c", 0, 0.2513, 0.25], ["La", "8g", 0.1796, 0.239, 0.25], ["Ni", "8g", 0.0973, 0.748, 0.25], ["O", "4c", 0, 0.6855, 0.25], ["O", "8e", 0.0871, 0, 0], ["O", "8e", 0.3915, 0, 0], ["O", "8g", 0.2038, 0.7969, 0.25]], "relaxed_in": "r²SCAN+U (U = 2.4 eV on Ni)", "starting_structure": "a measured one from the Crystallography Open Database"}, "values": {"formation_energy_with_its_atom_put_in_its_element_eV": 2.79, "the_same_with_no_atom_moved_eV": 4.37, "element_as": "Ni's fitted energy", "change_of_net_moment_muB": -4.0}, "ground_state": {"method": "r²SCAN+U", "program": "dft", "energy_above_hull_meV_per_atom": 5, "magnetic_order": "ferromagnetic", "kind_of_order_is_decided_in_this_method": false}, "notes_on_the_results": {"notes": ["Relaxing moves the nearest atoms: 6 O by 0.07 to 0.17 Å outwards.", "A learned potential (PET-OMat) gave DFT its first guess, and found no other low minimum by pushing the atoms around this vacancy.", "The remaining notes are on the crystal's structure and ground state.", "The magnetic order is undecided, since the lowest states are too close to rank with confidence.", "The ground state's Fermi level lies about 1.4 eV below a gap of about 0.6 eV, with 2 holes between them for every 24 atoms.", "The crystal comes out as a metal with its U, which suits insulators: a U favours moments, and an order of charges or orbitals that would open a gap can be missed."]}, "run_times": {"this_property": ["The learned potential PET-OMat, relaxations of a supercell with a vacancy (95 atoms, 1 defect position): 1.9 min on 16 vCPUs (AMD EPYC).", "r²SCAN+U relaxation in a fixed cell, 2 runs (16 k-points, spin-polarised): 6.4 min (96 atoms, 6 steps) and 8.1 min (95 atoms, 5 steps) on 16 vCPUs (AMD EPYC).", "r²SCAN+U single point, 3 runs (spin-polarised): from 51 s (24 atoms, 64 k-points) to 5.7 min (24 atoms, 540 k-points) on 16 vCPUs (AMD EPYC), summing to 10 min.", "r²SCAN+U single point (95 atoms, 135 k-points, spin-polarised): 15 min on 32 vCPUs (AMD EPYC).", "Together these used 15 vCPU-hours.", "Its runs, timed or not, include those on the perfect crystal, but not any shared ones behind its element's energy."]}}